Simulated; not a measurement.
{"formula": "Nb2SnC", "space_group": "P6_3/mmc", "property": "a first look at the mean thermal expansion and, from orthorhombic up, each axis's", "method": {"name": "quasi-harmonic phonons in a learned potential, starting from the crystal as relaxed in r²SCAN", "program": "the learned potential PET-OMAD", "settings": {"potential": "PET-OMAD"}, "run_in": "PET-OMAD", "by_quantity": ["bulk modulus: PET-OMAD, Reuss's bound at 300 K, on a structure that the potential relaxed and DFT didn't", "Grüneisen parameter: PET-OMAD, quasi-harmonic to first order, on a structure that the potential relaxed and DFT didn't, at 300 K", "heat capacity: PET-OMAD, quasi-harmonic to first order, at constant pressure, on a structure that the potential relaxed and DFT didn't, at 300 K", "linear thermal expansion: PET-OMAD, quasi-harmonic to first order, on a structure that the potential relaxed and DFT didn't, at 300 K; a mean over directions", "mean linear thermal expansion: PET-OMAD, quasi-harmonic to first order, on a structure that the potential relaxed and DFT didn't; a mean over directions"], "in_general": "The potential, not DFT, relaxes the crystal, whose phonons are calculated with it pulled and pushed. Grüneisen's relation gives the expansion, at the volume of 0 K. A potential's phonons can change erratically with strain. Which axis expands most is often wrong. The potential gives the forces and stresses. Our own scripts relax the crystal and take its compliance and force constants by finite differences, phonopy interpolates those, and the scripts sum over the modes.", "caveats": ["The phonons are on a dense mesh, with the crystal pulled and pushed a little. The axes are those of its cell in P6_3/mmc, with a = 3.23 and c = 13.75 Å. The values along them are very unsure: the length of our pulls alone can part two equivalent directions by 10 × 10⁻⁶/K, as it did when hcp Zr was treated as orthorhombic.", "In our test PET-OMAD ranked the axes rightly for only 11 of 22 crystals. It leaves out electrons, spins, defects, melting and other changes of phase, and any anharmonicity beyond the modes' shift with strain.", "This first-order formula was chosen here over the full quasi-harmonic one because it matched measured expansions better, and this crystal may have been among those compared."]}, "notes": ["Thermal expansion, quasi-harmonic to first order, in the learned potential PET-OMAD, which learned PBEsol. The potential itself relaxed the crystal, to 15.55 Å³ per atom, and every value here is for that structure, which DFT didn't relax. The phonons are on a dense mesh, with the crystal pulled and pushed a little. The axes are those of its cell in P6_3/mmc, with a = 3.23 and c = 13.75 Å. The values along them are very unsure: the length of our pulls alone can part two equivalent directions by 10 × 10⁻⁶/K, as it did when hcp Zr was treated as orthorhombic. In our test PET-OMAD ranked the axes rightly for only 11 of 22 crystals. It leaves out electrons, spins, defects, melting and other changes of phase, and any anharmonicity beyond the modes' shift with strain."], "values": {"mean_linear_thermal_expansion_at_300_K_by_a_learned_potential_in_10⁻⁶/K": 7.7, "mean_linear_thermal_expansion_from_300_to_1000_K_by_a_learned_potential_in_10⁻⁶/K": 8.4, "mean_Grüneisen_parameter_at_300_K_by_a_learned_potential": 1.6, "thermal_pressure_coefficient_at_300_K_by_a_learned_potential_in_MPa/K": 3.58, "Reuss_bulk_modulus_at_300_K_by_a_learned_potential_in_GPa": "152.0 (and 157.6 at 0 K without vibrations)", "heat_capacity_at_constant_pressure_at_300_K_by_a_learned_potential_in_J/(K·mol_of_atoms)": 21.3, "thermal_expansion_along_a_at_300_K_by_a_learned_potential_in_10⁻⁶/K": 6.4, "thermal_expansion_along_b_at_300_K_by_a_learned_potential_in_10⁻⁶/K": 6.4, "thermal_expansion_along_c_at_300_K_by_a_learned_potential_in_10⁻⁶/K": 10.3}, "structure": {"cell": {"a": 3.265, "c": 13.789}, "sites": [["Nb", "4f", "1/3", "2/3", 0.5824], ["Sn", "2c", "1/3", "2/3", 0.25], ["C", "2a", 0, 0, 0]], "relaxed_in": "r²SCAN", "starting_structure": "a calculated one from the Materials Project"}, "notes_on_the_results": {"notes": ["At 300 K the mean linear coefficient is 7.7 × 10⁻⁶/K: 6.4 across c and 10.3 along c. The mean coefficient is 4.8 at 100 K, 6.9 at 200 K, 8.1 at 400 K, 8.3 at 500 K, 8.5 at 700 K, 8.7 at 1000 K and 8.7 at 1300 K, and averages 8.4 from 300 to 1000 K. The modes and the stiffness are kept as at 0 K, so a real crystal's coefficient usually rises further when hot.", "At 300 K the coefficient is the mean Grüneisen parameter, 1.60, times the heat capacity, 2.24 J/(K cm³), over three times the bulk modulus, 154.9 GPa by Reuss's bound, all at the volume that zero-point motion gives at 0 K. The first two multiply to the thermal pressure coefficient, by which the pressure rises at fixed volume: 3.58 MPa/K.", "The lowest third of the modes, at 116 cm⁻¹ on average and with 62% of their kinetic energy on Sn, have a Grüneisen parameter of 1.73, and add 3.2 × 10⁻⁶/K to the mean coefficient. For the middle third (185 cm⁻¹, 86% on Nb) those are 1.70 and 3.0, and for the highest (507 cm⁻¹, 72% on C) 1.24 and 1.5.", "If the cell were held, the thermal pressure would grow by 3.43 across c and 3.92 along c, in MPa/K. The compliances that turn that into strain, at the volume of 0 K, are S₁₁ + S₁₂ = 5.08, S₁₃ = −2.81 and S₃₃ = 7.54 per TPa.", "Zero-point motion changes the static crystal's volume by +0.45%, and warming to 300 K by a further +0.46%. That takes the bulk modulus from the static crystal's 157.6 GPa to 152.0. The heat capacity at 300 K is 21.0 J/(K·mol of atoms) at constant volume, and 21.3 at constant pressure."]}, "run_times": {"this_calculation": ["The learned potential PET-OMAD, relaxation (8 atoms): 11 s on 4 vCPUs (AMD EPYC).", "The learned potential PET-OMAD, relaxation, and quasi-harmonic phonons in supercells (8-atom unit cell): 1.8 min on 4 vCPUs (AMD EPYC).", "Together these used 7.9 vCPU-minutes."]}}